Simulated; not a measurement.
{"material": "monolayer PtS₂ on Pd(100)", "family": "contacts to monolayer semiconductors", "design": {"channel": "PtS2", "contact": "Pd", "face": "(100)"}, "system": "monolayer PtS₂ on Pd(100)", "channel": "PtS₂", "contact": "Pd", "contact_structure": "fcc", "contact_face": "(100)", "method": "One unstrained sheet on a slab of the contact, relaxed in r²SCAN+rVV10 by our DFT code, with 0.1 eV of Gaussian smearing, from a structure that the learned potential PET-MAD had chosen and relaxed. The free sheet's HSE06 band edges, with spin–orbit shifts from r²SCAN in VASP, are placed by the electrostatic potential at the sheet's innermost atoms. The values are the cells' weighted mean.", "check_against_measurements": {"summary": "Against published spectra of 18 monolayers on clean conductors (such as those of Bruix et al.), hole barriers were 0.20 eV off (root mean square, and 0.64 at worst), and the change from one channel to another 0.13 eV off, while three monolayer transistors' electron barriers (Xing et al. and Liu et al.) were 0.16 to 0.63 eV under the calculated ones. The change from one contact to another is much less sure: in those spectra it was 0.23 eV off, no better than predicting no change (0.20), and in devices, mostly of thicker flakes that were calculated as one sheet, it was 0.34 eV off against 0.42, a gain that rests on one laboratory's series, with only 5 of 14 large calculated changes measured at half their size or more. One more measured contact gave no result, as its relaxation didn't settle. A later comparison, with one spectrum each of MoSSe, WSSe, PtTe₂, phosphorene, arsenene and PbI₂ (such as that of Sakano et al.), was worse: their hole barriers were 0.38 eV off (0.73 for phosphorene), and a change of channel 0.41 eV, against 0.73 for predicting none. Beyond those, only the dichalcogenides of Mo and W, PtSe₂, InSe and GaSe were compared. The other properties, the metallic compounds and most of the other contacts weren't.", "properties": {"electron barrier": {"bar": "missed, with an error of 0.23 eV in a change of contact in spectra, against 0.20 for predicting no change, though it met the bar in devices and, over all the spectra, for a change of channel", "least_change_taken_as_resolved": "0.45 eV"}, "hole barrier": {"bar": "missed, with an error of 0.23 eV in a change of contact in spectra, against 0.20 for predicting no change, though it met the bar in devices and, over all the spectra, for a change of channel", "least_change_taken_as_resolved": "0.45 eV"}}, "failed": {"a barrier's change between two contacts, against spectra": "an error in a change of 0.23 eV, against a bar of 0.40 and 0.20 for predicting no change, though it beat that against devices"}}, "limits": "This is an ideal, clean and static contact to an undoped sheet, unlike a metal that is evaporated straight onto one. The free sheet's edges are moved rigidly, which leaves out the contact's screening of the gap and the mixing of their states. Barriers read from transistors can be far lower. Only pure Fe, Co and Ni have spin, and no charge density wave is looked for, though a contact's free top layer can relax into one. The sheet can shift one thin slab's work function by up to about 0.3 eV.", "caution": "Some of these results are doubtful; see the notes after them.", "definitions": "The electron barrier is the sheet's conduction edge less the Fermi level, and the hole barrier the Fermi level less its valence edge. The spacing is between the two facing planes of atoms. The work of separation parts the two without letting either relax.", "free_sheet": {"structure": "1T", "lattice_A": [3.523, 3.523], "ionisation_energy_eV": 6.964, "electron_affinity_eV": 4.313}, "values": {"electron_barrier_eV": 1.222, "hole_barrier_eV": 1.428, "work_function_of_slab_underside_eV": 5.172, "vacuum_level_change_on_adding_sheet_eV": 0.228, "rigid_work_of_separation_J_per_m2": 1.899, "spacing_between_outer_planes_A": 2.028}, "cells": [{"contact_thickness": "5 planes", "contact_strains": [0.0026, -0.0077], "area_A2": 150.51, "weight": 0.5, "values": {"electron_barrier_eV": 1.217, "hole_barrier_eV": 1.433, "work_function_of_slab_underside_eV": 5.167, "vacuum_level_change_on_adding_sheet_eV": 0.227, "rigid_work_of_separation_J_per_m2": 1.877, "spacing_between_outer_planes_A": 2.029}, "largest_force_eV_per_A": 0.016, "structure_from_learned_potential": {"cell_A": [[0.0, 6.103, 0.0], [-24.663, 0.0, 0.0], [0.0, 0.0, 26.626]], "symbols": ["Pt", "S", "S", "Pt", "S", "S", "Pt", "S", "S", "Pt", "S", "S", "Pt", "S", "S", "Pt", "S", "S", "Pt", "S", "S", "Pt", "S", "S", "Pt", "S", "S", "Pt", "S", "S", "Pt", "S", "S", "Pt", "S", "S", "Pt", "S", "S", "Pt", "S", "S", "Pd", "Pd", "Pd", "Pd", "Pd", "Pd", "Pd", "Pd", "Pd", "Pd", "Pd", "Pd", "Pd", "Pd", "Pd", "Pd", "Pd", "Pd", "Pd", "Pd", "Pd", "Pd", "Pd", "Pd", "Pd", "Pd", "Pd", "Pd", "Pd", "Pd", "Pd", "Pd", "Pd", "Pd", "Pd", "Pd", "Pd", "Pd", "Pd", "Pd", "Pd", "Pd", "Pd", "Pd", "Pd", "Pd", "Pd", "Pd", "Pd", "Pd", "Pd", "Pd", "Pd", "Pd", "Pd", "Pd", "Pd", "Pd", "Pd", "Pd", "Pd", "Pd", "Pd", "Pd", "Pd", "Pd", "Pd", "Pd", "Pd", "Pd", "Pd", "Pd", "Pd", "Pd", "Pd", "Pd", "Pd", "Pd", "Pd", "Pd", "Pd", "Pd", "Pd", "Pd", "Pd", "Pd", "Pd", "Pd", "Pd", "Pd", "Pd", "Pd", "Pd", "Pd", "Pd", "Pd", "Pd", "Pd", "Pd", "Pd"], "positions_A": [[-37.138, 4.009, 18.207], [-37.051, 6.068, 19.448], [-35.48, 4.99, 16.779], [-38.902, 7.073, 18.3], [-38.864, 9.112, 19.556], [-37.261, 8.088, 16.918], [-33.594, 4.064, 18.015], [-33.568, 6.097, 19.262], [-31.782, 5.135, 16.746], [-35.361, 7.083, 18.051], [-35.3, 9.104, 19.331], [-33.548, 8.127, 16.762], [-30.0, 4.09, 18.029], [-30.033, 6.137, 19.293], [-28.149, 5.13, 16.859], [-31.791, 7.13, 18.021], [-31.784, 9.182, 19.254], [-29.957, 8.163, 16.71], [-26.464, 4.128, 18.215], [-26.503, 6.163, 19.473], [-24.655, 5.142, 16.98], [-28.226, 7.172, 18.115], [-28.289, 9.205, 19.376], [-26.394, 8.212, 16.984], [-22.939, 4.1, 18.295], [-22.985, 6.128, 19.575], [-21.168, 5.103, 17.101], [-24.694, 7.159, 18.26], [-24.732, 9.203, 19.525], [-22.922, 8.169, 16.977], [-19.465, 4.052, 18.358], [-19.47, 6.09, 19.625], [-17.779, 5.023, 16.978], [-21.212, 7.141, 18.334], [-21.237, 9.16, 19.626], [-19.472, 8.148, 17.096], [-15.982, 4.022, 18.292], [-15.979, 6.033, 19.587], [-14.266, 5.056, 17.04], [-17.725, 7.066, 18.32], [-17.709, 9.106, 19.6], [-16.012, 8.055, 17.047], [-2.435, 4.881, 14.838], [-1.205, 2.437, 14.831], [0.023, -0.009, 14.878], [-4.924, 3.657, 14.903], [-3.702, 1.209, 14.935], [-8.64, 4.874, 14.904], [-7.405, 2.43, 14.88], [-6.156, -0.0, 14.836], [-11.117, 3.672, 14.844], [-9.899, 1.216, 14.853], [-14.812, 4.885, 14.857], [-13.572, 2.445, 14.861], [-12.34, 0.009, 14.914], [-17.263, 3.681, 14.939], [-16.032, 1.24, 14.874], [-20.955, 4.883, 14.874], [-19.716, 2.438, 14.881], [-18.482, 6.105, 14.924], [-23.429, 3.645, 14.972], [-22.188, 1.222, 14.904], [-1.85, 0.61, 12.891], [-0.617, 4.272, 12.891], [-24.046, 1.831, 12.891], [-4.316, 5.492, 12.891], [-3.083, 3.051, 12.891], [-8.015, 0.61, 12.891], [-6.782, 4.272, 12.891], [-5.549, 1.831, 12.891], [-10.482, 5.492, 12.891], [-9.249, 3.051, 12.891], [-14.181, 0.61, 12.891], [-12.948, 4.272, 12.891], [-11.715, 1.831, 12.891], [-16.648, 5.492, 12.891], [-15.414, 3.051, 12.891], [-20.347, 0.61, 12.891], [-19.114, 4.272, 12.891], [-17.881, 1.831, 12.891], [-22.813, 5.492, 12.891], [-21.58, 3.051, 12.891], [-1.233, 2.441, 10.917], [0.0, 0.0, 10.917], [-23.43, 3.662, 10.917], [-3.699, 1.22, 10.917], [-2.466, 4.882, 10.917], [-7.399, 2.441, 10.917], [-6.166, 0.0, 10.917], [-4.933, 3.662, 10.917], [-9.865, 1.22, 10.917], [-8.632, 4.882, 10.917], [-13.565, 2.441, 10.917], [-12.332, 0.0, 10.917], [-11.098, 3.662, 10.917], [-16.031, 1.22, 10.917], [-14.798, 4.882, 10.917], [-19.73, 2.441, 10.917], [-18.497, 0.0, 10.917], [-17.264, 3.662, 10.917], [-22.197, 1.22, 10.917], [-20.964, 4.882, 10.917], [-0.617, 4.272, 8.947], [-24.046, 1.831, 8.947], [-22.813, 5.492, 8.947], [-3.083, 3.051, 8.947], [-1.85, 0.61, 8.947], [-6.782, 4.272, 8.947], [-5.549, 1.831, 8.947], [-4.316, 5.492, 8.947], [-9.249, 3.051, 8.947], [-8.015, 0.61, 8.947], [-12.948, 4.272, 8.947], [-11.715, 1.831, 8.947], [-10.482, 5.492, 8.947], [-15.414, 3.051, 8.947], [-14.181, 0.61, 8.947], [-19.114, 4.272, 8.947], [-17.881, 1.831, 8.947], [-16.648, 5.492, 8.947], [-21.58, 3.051, 8.947], [-20.347, 0.61, 8.947], [0.0, 0.0, 7.0], [-23.43, 3.662, 7.0], [-22.197, 1.22, 7.0], [-2.466, 4.882, 7.0], [-1.233, 2.441, 7.0], [-6.166, 0.0, 7.0], [-4.933, 3.662, 7.0], [-3.699, 1.22, 7.0], [-8.632, 4.882, 7.0], [-7.399, 2.441, 7.0], [-12.332, 0.0, 7.0], [-11.098, 3.662, 7.0], [-9.865, 1.22, 7.0], [-14.798, 4.882, 7.0], [-13.565, 2.441, 7.0], [-18.497, 0.0, 7.0], [-17.264, 3.662, 7.0], [-16.031, 1.22, 7.0], [-20.964, 4.882, 7.0], [-19.73, 2.441, 7.0]]}, "structure_after_dft": {"cell_A": [[0.0, 6.103, 0.0], [-24.663, 0.0, 0.0], [0.0, 0.0, 26.626]], "symbols": ["Pt", "S", "S", "Pt", "S", "S", "Pt", "S", "S", "Pt", "S", "S", "Pt", "S", "S", "Pt", "S", "S", "Pt", "S", "S", "Pt", "S", "S", "Pt", "S", "S", "Pt", "S", "S", "Pt", "S", "S", "Pt", "S", "S", "Pt", "S", "S", "Pt", "S", "S", "Pd", "Pd", "Pd", "Pd", "Pd", "Pd", "Pd", "Pd", "Pd", "Pd", "Pd", "Pd", "Pd", "Pd", "Pd", "Pd", "Pd", "Pd", "Pd", "Pd", "Pd", "Pd", "Pd", "Pd", "Pd", "Pd", "Pd", "Pd", "Pd", "Pd", "Pd", "Pd", "Pd", "Pd", "Pd", "Pd", "Pd", "Pd", "Pd", "Pd", "Pd", "Pd", "Pd", "Pd", "Pd", "Pd", "Pd", "Pd", "Pd", "Pd", "Pd", "Pd", "Pd", "Pd", "Pd", "Pd", "Pd", "Pd", "Pd", "Pd", "Pd", "Pd", "Pd", "Pd", "Pd", "Pd", "Pd", "Pd", "Pd", "Pd", "Pd", "Pd", "Pd", "Pd", "Pd", "Pd", "Pd", "Pd", "Pd", "Pd", "Pd", "Pd", "Pd", "Pd", "Pd", "Pd", "Pd", "Pd", "Pd", "Pd", "Pd", "Pd", "Pd", "Pd", "Pd", "Pd", "Pd", "Pd", "Pd", "Pd"], "positions_A": [[-37.113, 4.041, 18.184], [-37.04, 6.087, 19.421], [-35.45, 5.027, 16.761], [-38.869, 7.102, 18.261], [-38.837, 9.137, 19.509], [-37.202, 8.113, 16.884], [-33.582, 4.073, 18.039], [-33.569, 6.094, 19.28], [-31.803, 5.132, 16.745], [-35.337, 7.103, 18.07], [-35.293, 9.124, 19.329], [-33.544, 8.137, 16.766], [-30.022, 4.08, 18.031], [-30.037, 6.121, 19.285], [-28.176, 5.107, 16.838], [-31.802, 7.126, 18.048], [-31.785, 9.176, 19.262], [-30.002, 8.141, 16.682], [-26.482, 4.108, 18.199], [-26.514, 6.151, 19.437], [-24.667, 5.135, 16.957], [-28.248, 7.154, 18.102], [-28.305, 9.184, 19.345], [-26.415, 8.193, 16.958], [-22.95, 4.108, 18.279], [-22.982, 6.148, 19.539], [-21.172, 5.118, 17.073], [-24.712, 7.158, 18.24], [-24.739, 9.201, 19.495], [-22.932, 8.18, 16.951], [-19.455, 4.078, 18.325], [-19.446, 6.114, 19.578], [-17.753, 5.054, 16.946], [-21.207, 7.155, 18.308], [-21.223, 9.178, 19.578], [-19.456, 8.166, 17.065], [-15.955, 4.057, 18.265], [-15.951, 6.071, 19.533], [-14.23, 5.082, 17.002], [-17.705, 7.106, 18.291], [-17.687, 9.147, 19.557], [-15.981, 8.098, 17.008], [-2.445, 4.876, 14.827], [-1.22, 2.435, 14.816], [0.008, -0.013, 14.859], [-4.932, 3.668, 14.894], [-3.713, 1.216, 14.909], [-8.628, 4.881, 14.896], [-7.394, 2.428, 14.878], [-6.156, 0.005, 14.84], [-11.104, 3.668, 14.844], [-9.883, 1.226, 14.851], [-14.809, 4.886, 14.839], [-13.565, 2.438, 14.85], [-12.309, 0.006, 14.92], [-17.263, 3.683, 14.929], [-16.041, 1.232, 14.856], [-20.968, 4.873, 14.854], [-19.728, 2.437, 14.859], [-18.491, 6.093, 14.908], [-23.448, 3.633, 14.956], [-22.2, 1.216, 14.884], [-1.85, 0.61, 12.872], [-0.617, 4.272, 12.872], [-24.046, 1.831, 12.872], [-4.316, 5.492, 12.872], [-3.083, 3.051, 12.872], [-8.015, 0.61, 12.872], [-6.782, 4.272, 12.872], [-5.549, 1.831, 12.872], [-10.482, 5.492, 12.872], [-9.249, 3.051, 12.872], [-14.181, 0.61, 12.872], [-12.948, 4.272, 12.872], [-11.715, 1.831, 12.872], [-16.648, 5.492, 12.872], [-15.414, 3.051, 12.872], [-20.347, 0.61, 12.872], [-19.114, 4.272, 12.872], [-17.881, 1.831, 12.872], [-22.813, 5.492, 12.872], [-21.58, 3.051, 12.872], [-1.233, 2.441, 10.917], [0.0, 0.0, 10.917], [-23.43, 3.662, 10.917], [-3.699, 1.22, 10.917], [-2.466, 4.882, 10.917], [-7.399, 2.441, 10.917], [-6.166, 0.0, 10.917], [-4.933, 3.662, 10.917], [-9.865, 1.22, 10.917], [-8.632, 4.882, 10.917], [-13.565, 2.441, 10.917], [-12.332, 0.0, 10.917], [-11.098, 3.662, 10.917], [-16.031, 1.22, 10.917], [-14.798, 4.882, 10.917], [-19.73, 2.441, 10.917], [-18.497, 0.0, 10.917], [-17.264, 3.662, 10.917], [-22.197, 1.22, 10.917], [-20.964, 4.882, 10.917], [-0.617, 4.272, 8.975], [-24.046, 1.831, 8.975], [-22.813, 5.492, 8.975], [-3.083, 3.051, 8.975], [-1.85, 0.61, 8.975], [-6.782, 4.272, 8.975], [-5.549, 1.831, 8.975], [-4.316, 5.492, 8.975], [-9.249, 3.051, 8.975], [-8.015, 0.61, 8.975], [-12.948, 4.272, 8.975], [-11.715, 1.831, 8.975], [-10.482, 5.492, 8.975], [-15.414, 3.051, 8.975], [-14.181, 0.61, 8.975], [-19.114, 4.272, 8.975], [-17.881, 1.831, 8.975], [-16.648, 5.492, 8.975], [-21.58, 3.051, 8.975], [-20.347, 0.61, 8.975], [0.0, 0.0, 7.044], [-23.43, 3.662, 7.044], [-22.197, 1.22, 7.044], [-2.466, 4.882, 7.044], [-1.233, 2.441, 7.044], [-6.166, 0.0, 7.044], [-4.933, 3.662, 7.044], [-3.699, 1.22, 7.044], [-8.632, 4.882, 7.044], [-7.399, 2.441, 7.044], [-12.332, 0.0, 7.044], [-11.098, 3.662, 7.044], [-9.865, 1.22, 7.044], [-14.798, 4.882, 7.044], [-13.565, 2.441, 7.044], [-18.497, 0.0, 7.044], [-17.264, 3.662, 7.044], [-16.031, 1.22, 7.044], [-20.964, 4.882, 7.044], [-19.73, 2.441, 7.044]]}}, {"contact_thickness": "6 planes", "contact_strains": [0.0026, -0.0077], "area_A2": 150.51, "weight": 0.5, "values": {"electron_barrier_eV": 1.227, "hole_barrier_eV": 1.424, "work_function_of_slab_underside_eV": 5.178, "vacuum_level_change_on_adding_sheet_eV": 0.229, "rigid_work_of_separation_J_per_m2": 1.92, "spacing_between_outer_planes_A": 2.027}, "largest_force_eV_per_A": 0.012, "structure_from_learned_potential": {"cell_A": [[0.0, 6.103, 0.0], [-24.663, 0.0, 0.0], [0.0, 0.0, 28.595]], "symbols": ["Pt", "S", "S", "Pt", "S", "S", "Pt", "S", "S", "Pt", "S", "S", "Pt", "S", "S", "Pt", "S", "S", "Pt", "S", "S", "Pt", "S", "S", "Pt", "S", "S", "Pt", "S", "S", "Pt", "S", "S", "Pt", "S", "S", "Pt", "S", "S", "Pt", "S", "S", "Pd", "Pd", "Pd", "Pd", "Pd", "Pd", "Pd", "Pd", "Pd", "Pd", "Pd", "Pd", "Pd", "Pd", "Pd", "Pd", "Pd", "Pd", "Pd", "Pd", "Pd", "Pd", "Pd", "Pd", "Pd", "Pd", "Pd", "Pd", "Pd", "Pd", "Pd", "Pd", "Pd", "Pd", "Pd", "Pd", "Pd", "Pd", "Pd", "Pd", "Pd", "Pd", "Pd", "Pd", "Pd", "Pd", "Pd", "Pd", "Pd", "Pd", "Pd", "Pd", "Pd", "Pd", "Pd", "Pd", "Pd", "Pd", "Pd", "Pd", "Pd", "Pd", "Pd", "Pd", "Pd", "Pd", "Pd", "Pd", "Pd", "Pd", "Pd", "Pd", "Pd", "Pd", "Pd", "Pd", "Pd", "Pd", "Pd", "Pd", "Pd", "Pd", "Pd", "Pd", "Pd", "Pd", "Pd", "Pd", "Pd", "Pd", "Pd", "Pd", "Pd", "Pd", "Pd", "Pd", "Pd", "Pd", "Pd", "Pd", "Pd", "Pd", "Pd", "Pd", "Pd", "Pd", "Pd", "Pd", "Pd", "Pd", "Pd", "Pd", "Pd", "Pd", "Pd", "Pd", "Pd", "Pd", "Pd", "Pd"], "positions_A": [[-37.138, 4.014, 20.171], [-37.052, 6.071, 21.413], [-35.477, 4.992, 18.744], [-38.902, 7.078, 20.265], [-38.864, 9.118, 21.52], [-37.259, 8.093, 18.883], [-33.596, 4.063, 19.983], [-33.572, 6.095, 21.231], [-31.784, 5.13, 18.712], [-35.362, 7.085, 20.017], [-35.302, 9.106, 21.298], [-33.549, 8.126, 18.729], [-30.004, 4.08, 19.993], [-30.037, 6.126, 21.258], [-28.151, 5.118, 18.823], [-31.794, 7.125, 19.988], [-31.787, 9.176, 21.222], [-29.962, 8.152, 18.674], [-26.468, 4.119, 20.182], [-26.507, 6.155, 21.439], [-24.66, 5.135, 18.947], [-28.23, 7.161, 20.079], [-28.294, 9.193, 21.34], [-26.397, 8.203, 18.948], [-22.942, 4.094, 20.26], [-22.987, 6.122, 21.54], [-21.169, 5.1, 19.069], [-24.698, 7.152, 20.226], [-24.734, 9.196, 21.491], [-22.925, 8.162, 18.944], [-19.466, 4.053, 20.33], [-19.47, 6.092, 21.596], [-17.783, 5.027, 18.948], [-21.214, 7.139, 20.302], [-21.24, 9.157, 21.593], [-19.474, 8.15, 19.066], [-15.982, 4.028, 20.258], [-15.977, 6.038, 21.553], [-14.265, 5.061, 19.004], [-17.726, 7.07, 20.289], [-17.706, 9.11, 21.569], [-16.013, 8.06, 19.013], [-2.435, 4.881, 16.803], [-1.203, 2.436, 16.798], [0.024, -0.012, 16.845], [-4.924, 3.657, 16.871], [-3.7, 1.21, 16.904], [-8.64, 4.875, 16.87], [-7.405, 2.429, 16.846], [-6.154, -0.002, 16.803], [-11.118, 3.671, 16.81], [-9.899, 1.217, 16.819], [-14.812, 4.885, 16.822], [-13.573, 2.442, 16.827], [-12.34, 0.007, 16.878], [-17.264, 3.683, 16.906], [-16.035, 1.242, 16.84], [-20.955, 4.884, 16.841], [-19.715, 2.437, 16.849], [-18.483, 6.104, 16.892], [-23.428, 3.644, 16.938], [-22.188, 1.222, 16.87], [-1.85, 0.61, 14.859], [-0.617, 4.272, 14.859], [-24.046, 1.831, 14.859], [-4.316, 5.492, 14.859], [-3.083, 3.051, 14.859], [-8.015, 0.61, 14.859], [-6.782, 4.272, 14.859], [-5.549, 1.831, 14.859], [-10.482, 5.492, 14.859], [-9.249, 3.051, 14.859], [-14.181, 0.61, 14.859], [-12.948, 4.272, 14.859], [-11.715, 1.831, 14.859], [-16.648, 5.492, 14.859], [-15.414, 3.051, 14.859], [-20.347, 0.61, 14.859], [-19.114, 4.272, 14.859], [-17.881, 1.831, 14.859], [-22.813, 5.492, 14.859], [-21.58, 3.051, 14.859], [-1.233, 2.441, 12.884], [0.0, 0.0, 12.884], [-23.43, 3.662, 12.884], [-3.699, 1.22, 12.884], [-2.466, 4.882, 12.884], [-7.399, 2.441, 12.884], [-6.166, 0.0, 12.884], [-4.933, 3.662, 12.884], [-9.865, 1.22, 12.884], [-8.632, 4.882, 12.884], [-13.565, 2.441, 12.884], [-12.332, 0.0, 12.884], [-11.098, 3.662, 12.884], [-16.031, 1.22, 12.884], [-14.798, 4.882, 12.884], [-19.73, 2.441, 12.884], [-18.497, 0.0, 12.884], [-17.264, 3.662, 12.884], [-22.197, 1.22, 12.884], [-20.964, 4.882, 12.884], [-0.617, 4.272, 10.913], [-24.046, 1.831, 10.913], [-22.813, 5.492, 10.913], [-3.083, 3.051, 10.913], [-1.85, 0.61, 10.913], [-6.782, 4.272, 10.913], [-5.549, 1.831, 10.913], [-4.316, 5.492, 10.913], [-9.249, 3.051, 10.913], [-8.015, 0.61, 10.913], [-12.948, 4.272, 10.913], [-11.715, 1.831, 10.913], [-10.482, 5.492, 10.913], [-15.414, 3.051, 10.913], [-14.181, 0.61, 10.913], [-19.114, 4.272, 10.913], [-17.881, 1.831, 10.913], [-16.648, 5.492, 10.913], [-21.58, 3.051, 10.913], [-20.347, 0.61, 10.913], [0.0, 0.0, 8.946], [-23.43, 3.662, 8.946], [-22.197, 1.22, 8.946], [-2.466, 4.882, 8.946], [-1.233, 2.441, 8.946], [-6.166, 0.0, 8.946], [-4.933, 3.662, 8.946], [-3.699, 1.22, 8.946], [-8.632, 4.882, 8.946], [-7.399, 2.441, 8.946], [-12.332, 0.0, 8.946], [-11.098, 3.662, 8.946], [-9.865, 1.22, 8.946], [-14.798, 4.882, 8.946], [-13.565, 2.441, 8.946], [-18.497, 0.0, 8.946], [-17.264, 3.662, 8.946], [-16.031, 1.22, 8.946], [-20.964, 4.882, 8.946], [-19.73, 2.441, 8.946], [-24.046, 1.831, 7.0], [-22.813, 5.492, 7.0], [-21.58, 3.051, 7.0], [-1.85, 0.61, 7.0], [-0.617, 4.272, 7.0], [-5.549, 1.831, 7.0], [-4.316, 5.492, 7.0], [-3.083, 3.051, 7.0], [-8.015, 0.61, 7.0], [-6.782, 4.272, 7.0], [-11.715, 1.831, 7.0], [-10.482, 5.492, 7.0], [-9.249, 3.051, 7.0], [-14.181, 0.61, 7.0], [-12.948, 4.272, 7.0], [-17.881, 1.831, 7.0], [-16.648, 5.492, 7.0], [-15.414, 3.051, 7.0], [-20.347, 0.61, 7.0], [-19.114, 4.272, 7.0]]}, "structure_after_dft": {"cell_A": [[0.0, 6.103, 0.0], [-24.663, 0.0, 0.0], [0.0, 0.0, 28.595]], "symbols": ["Pt", "S", "S", "Pt", "S", "S", "Pt", "S", "S", "Pt", "S", "S", "Pt", "S", "S", "Pt", "S", "S", "Pt", "S", "S", "Pt", "S", "S", "Pt", "S", "S", "Pt", "S", "S", "Pt", "S", "S", "Pt", "S", "S", "Pt", "S", "S", "Pt", "S", "S", "Pd", "Pd", "Pd", "Pd", "Pd", "Pd", "Pd", "Pd", "Pd", "Pd", "Pd", "Pd", "Pd", "Pd", "Pd", "Pd", "Pd", "Pd", "Pd", "Pd", "Pd", "Pd", "Pd", "Pd", "Pd", "Pd", "Pd", "Pd", "Pd", "Pd", "Pd", "Pd", "Pd", "Pd", "Pd", "Pd", "Pd", "Pd", "Pd", "Pd", "Pd", "Pd", "Pd", "Pd", "Pd", "Pd", "Pd", "Pd", "Pd", "Pd", "Pd", "Pd", "Pd", "Pd", "Pd", "Pd", "Pd", "Pd", "Pd", "Pd", "Pd", "Pd", "Pd", "Pd", "Pd", "Pd", "Pd", "Pd", "Pd", "Pd", "Pd", "Pd", "Pd", "Pd", "Pd", "Pd", "Pd", "Pd", "Pd", "Pd", "Pd", "Pd", "Pd", "Pd", "Pd", "Pd", "Pd", "Pd", "Pd", "Pd", "Pd", "Pd", "Pd", "Pd", "Pd", "Pd", "Pd", "Pd", "Pd", "Pd", "Pd", "Pd", "Pd", "Pd", "Pd", "Pd", "Pd", "Pd", "Pd", "Pd", "Pd", "Pd", "Pd", "Pd", "Pd", "Pd", "Pd", "Pd", "Pd", "Pd"], "positions_A": [[-37.116, 4.035, 20.143], [-37.044, 6.082, 21.38], [-35.453, 5.021, 18.722], [-38.872, 7.096, 20.22], [-38.84, 9.131, 21.47], [-37.206, 8.104, 18.844], [-33.584, 4.07, 19.999], [-33.569, 6.092, 21.239], [-31.804, 5.132, 18.704], [-35.339, 7.099, 20.03], [-35.296, 9.12, 21.288], [-33.546, 8.135, 18.726], [-30.022, 4.082, 19.99], [-30.038, 6.123, 21.246], [-28.174, 5.115, 18.8], [-31.803, 7.126, 20.007], [-31.784, 9.176, 21.221], [-30.0, 8.143, 18.644], [-26.482, 4.112, 20.158], [-26.512, 6.154, 21.398], [-24.665, 5.137, 18.916], [-28.248, 7.157, 20.066], [-28.306, 9.19, 21.306], [-26.416, 8.198, 18.92], [-22.95, 4.109, 20.238], [-22.985, 6.149, 21.499], [-21.175, 5.119, 19.032], [-24.712, 7.16, 20.197], [-24.74, 9.203, 21.454], [-22.932, 8.182, 18.909], [-19.457, 4.075, 20.282], [-19.45, 6.11, 21.537], [-17.754, 5.05, 18.905], [-21.209, 7.155, 20.267], [-21.226, 9.177, 21.538], [-19.458, 8.162, 19.022], [-15.958, 4.052, 20.227], [-15.956, 6.068, 21.494], [-14.236, 5.074, 18.964], [-17.707, 7.102, 20.249], [-17.693, 9.142, 21.516], [-15.985, 8.095, 18.968], [-2.448, 4.871, 16.788], [-1.223, 2.435, 16.779], [0.004, -0.012, 16.82], [-4.935, 3.665, 16.853], [-3.715, 1.212, 16.871], [-8.626, 4.88, 16.855], [-7.395, 2.429, 16.839], [-6.157, 0.005, 16.8], [-11.102, 3.67, 16.804], [-9.881, 1.225, 16.811], [-14.805, 4.886, 16.801], [-13.564, 2.441, 16.81], [-12.307, 0.011, 16.883], [-17.261, 3.683, 16.894], [-16.038, 1.229, 16.818], [-20.969, 4.87, 16.815], [-19.729, 2.44, 16.819], [-18.493, 6.096, 16.871], [-23.451, 3.632, 16.925], [-22.2, 1.212, 16.846], [-1.85, 0.61, 14.832], [-0.617, 4.272, 14.832], [-24.046, 1.831, 14.832], [-4.316, 5.492, 14.832], [-3.083, 3.051, 14.832], [-8.015, 0.61, 14.832], [-6.782, 4.272, 14.832], [-5.549, 1.831, 14.832], [-10.482, 5.492, 14.832], [-9.249, 3.051, 14.832], [-14.181, 0.61, 14.832], [-12.948, 4.272, 14.832], [-11.715, 1.831, 14.832], [-16.648, 5.492, 14.832], [-15.414, 3.051, 14.832], [-20.347, 0.61, 14.832], [-19.114, 4.272, 14.832], [-17.881, 1.831, 14.832], [-22.813, 5.492, 14.832], [-21.58, 3.051, 14.832], [-1.233, 2.441, 12.874], [0.0, 0.0, 12.874], [-23.43, 3.662, 12.874], [-3.699, 1.22, 12.874], [-2.466, 4.882, 12.874], [-7.399, 2.441, 12.874], [-6.166, 0.0, 12.874], [-4.933, 3.662, 12.874], [-9.865, 1.22, 12.874], [-8.632, 4.882, 12.874], [-13.565, 2.441, 12.874], [-12.332, 0.0, 12.874], [-11.098, 3.662, 12.874], [-16.031, 1.22, 12.874], [-14.798, 4.882, 12.874], [-19.73, 2.441, 12.874], [-18.497, 0.0, 12.874], [-17.264, 3.662, 12.874], [-22.197, 1.22, 12.874], [-20.964, 4.882, 12.874], [-0.617, 4.272, 10.928], [-24.046, 1.831, 10.928], [-22.813, 5.492, 10.928], [-3.083, 3.051, 10.928], [-1.85, 0.61, 10.928], [-6.782, 4.272, 10.928], [-5.549, 1.831, 10.928], [-4.316, 5.492, 10.928], [-9.249, 3.051, 10.928], [-8.015, 0.61, 10.928], [-12.948, 4.272, 10.928], [-11.715, 1.831, 10.928], [-10.482, 5.492, 10.928], [-15.414, 3.051, 10.928], [-14.181, 0.61, 10.928], [-19.114, 4.272, 10.928], [-17.881, 1.831, 10.928], [-16.648, 5.492, 10.928], [-21.58, 3.051, 10.928], [-20.347, 0.61, 10.928], [0.0, 0.0, 8.988], [-23.43, 3.662, 8.988], [-22.197, 1.22, 8.988], [-2.466, 4.882, 8.988], [-1.233, 2.441, 8.988], [-6.166, 0.0, 8.988], [-4.933, 3.662, 8.988], [-3.699, 1.22, 8.988], [-8.632, 4.882, 8.988], [-7.399, 2.441, 8.988], [-12.332, 0.0, 8.988], [-11.098, 3.662, 8.988], [-9.865, 1.22, 8.988], [-14.798, 4.882, 8.988], [-13.565, 2.441, 8.988], [-18.497, 0.0, 8.988], [-17.264, 3.662, 8.988], [-16.031, 1.22, 8.988], [-20.964, 4.882, 8.988], [-19.73, 2.441, 8.988], [-24.046, 1.831, 7.054], [-22.813, 5.492, 7.054], [-21.58, 3.051, 7.054], [-1.85, 0.61, 7.054], [-0.617, 4.272, 7.054], [-5.549, 1.831, 7.054], [-4.316, 5.492, 7.054], [-3.083, 3.051, 7.054], [-8.015, 0.61, 7.054], [-6.782, 4.272, 7.054], [-11.715, 1.831, 7.054], [-10.482, 5.492, 7.054], [-9.249, 3.051, 7.054], [-14.181, 0.61, 7.054], [-12.948, 4.272, 7.054], [-17.881, 1.831, 7.054], [-16.648, 5.492, 7.054], [-15.414, 3.051, 7.054], [-20.347, 0.61, 7.054], [-19.114, 4.272, 7.054]]}}], "notes_on_the_results": {"notes": ["the sheet is chemically bound, by over 1 J/m², so mixed states may lie in its gap, and the barriers only say where the free sheet's edges would lie"]}, "run_times": ["starting structure from the learned potential PET-MAD, 2 runs (142 to 162 atoms): 151 to 157 s each on 16 vCPUs (AMD EPYC).", "r²SCAN+rVV10 relaxation in our DFT code, 2 runs (142 to 162 atoms): 1,513 to 2,375 s each on 60 vCPUs (AMD EPYC, Intel Xeon).", "r²SCAN+rVV10 single point in our DFT code, 2 runs (142 to 162 atoms): 449 to 614 s each on 60 vCPUs (AMD EPYC, Intel Xeon).", "r²SCAN+rVV10 single points on the whole and its two parts in our DFT code, 2 runs (142 to 162 atoms): 357 to 495 s each on 60 vCPUs (AMD EPYC)."]}